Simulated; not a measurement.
{"formula": "Mg2Pd5Ag", "space_group": "Pbam", "property": "electric field gradients and quadrupole couplings", "method": {"name": "r²SCAN", "program": "our DFT code", "known_error": "In our tests on 74 crystals, 83 quadrupole couplings of various elements lay typically 10% from the measured ones, and within 25% four times in five, though small ones can be far off."}, "notes": ["The gradients are for atoms at rest. Vzz is the tensor's principal value of largest size. A coupling is the size of eQVzz/h, for the isotope's tabulated quadrupole moment Q (Stone, IAEA, INDC(NDS)-0833, 2021). A site's number counts its element's sites in the structure's order."], "caution": "Some of these results are doubtful; see the notes after them.", "structure": {"cell": {"a": 5.581, "b": 11.161, "c": 3.987}, "sites": [["Mg", "4g", 0.2322, 0.1302, 0], ["Pd", "2b", 0, 0, 0.5], ["Pd", "4g", 0.2404, 0.3765, 0], ["Pd", "4h", 0.0157, 0.7499, 0.5], ["Ag", "2d", 0, 0.5, 0.5]], "relaxed_in": "r²SCAN", "starting_structure": "a calculated one from the Alexandria database"}, "values": {"sites": {"Mg": {"Vzz_1e21_V_per_m2": -0.21, "asymmetry": 0.27, "Vzz_axis": "at 42° to its shortest bond (to Pd)", "isotope": "25Mg", "quadrupole_coupling_size_MHz": 1.03, "highest_NQR_line_MHz": 0.305}, "Pd1": {"Vzz_1e21_V_per_m2": -5.68, "asymmetry": 0.05, "isotope": "105Pd", "quadrupole_coupling_size_MHz": 90.7, "highest_NQR_line_MHz": 27.2}, "Pd2": {"Vzz_1e21_V_per_m2": -5.36, "asymmetry": 0.18, "isotope": "105Pd", "quadrupole_coupling_size_MHz": 85.6, "highest_NQR_line_MHz": 25.5}, "Pd3": {"Vzz_1e21_V_per_m2": -5.39, "asymmetry": 0.11, "isotope": "105Pd", "quadrupole_coupling_size_MHz": 86.1, "highest_NQR_line_MHz": 25.8}, "Ag": {"Vzz_1e21_V_per_m2": -5.84, "asymmetry": 0.03}}}, "ground_state": {"method": "r²SCAN", "program": "our DFT code", "energy_above_hull_meV_per_atom": 20, "magnetic_order": "none"}, "notes_on_the_results": {"notes": ["The gradient at Pd1, Pd2 and Pd3 is what is left of large parts that cancel. In our repeats of gradients over 0.3 × 10²¹ V/m² that passed our other checks, our DFT code's and VASP's sizes differed by over a quarter at 3 of 36 sites of Pd and 12 of 55 of Pt.", "At Pd1, Pd2, Pd3 and Ag, a coarser mesh of k-points may change the gradient by up to a quarter, or by 0.04 × 10²¹ V/m² where it is small."]}, "run_times": {"this_property": ["Our DFT code, r²SCAN single point with electric field gradients, 2 runs (16 atoms): 34 s (378 k-points) and 43 s (704 k-points) on 16 vCPUs (Intel Xeon)."]}}